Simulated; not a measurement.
{"material": "amorphous Hf₇₅Y₂₀Si₅ oxynitride with 35% N", "family": "amorphous high-κ oxides", "design": {"base": "Hf", "second": "Y", "second_percent": 20, "third": "Si", "third_percent": 5, "fourth": null, "fourth_percent": 0, "nitrogen": 35}, "nominal_atomic_percent": {"Hf": 28.66, "N": 21.63, "O": 40.16, "Si": 1.91, "Y": 7.64}, "method": "One cell of this glass, which learned potentials quenched from the melt and DFT then relaxed. One cell's values scatter about the glass's. Springs kept the hot anions from pairing. So fast a quench leaves more disorder than a real glass has, and the composition may really crystallise or unmix. VASP then calculated the cells in r²SCAN+rVV10 at one k-point, without spin. A cell counts as relaxed if no force is over 0.15 eV/Å. A learned potential proposes how the ions follow a strain or a field, and directions in which it slides are pinned. That can leave one cell's modulus a fifth too high. The moduli are Voigt's averages, an upper bound. Neighbours are counted within 1.32 times the cation's usual distance to its three nearest anions, and their means are over the cations. The mean bond length averages each kind of bond's median. The formation energy is from the elements' crystals and molecules, whose runs had their own cutoff and k-meshes, with no correction. The electrons' responses are plain r²SCAN's. The spectrum is of independent electrons on a finer mesh, with the empty bands raised by HSE06's shift. Tauc's line is fitted where α is 30,000 to 200,000 per cm, and no gap is given where it ends well below the cells' lowest transitions. The index is at 633 nm, from ε∞ in a finite field, with that spectrum's dispersion.", "check_against_measurements": {"summary": "Against measurements on dense films and bulk glasses of oxides and oxynitrides, this method's mean error, and its root-mean-square error in a change, were: density 1% low and 5% (45 cases); Young's modulus 18% low and 21% (29 cases); index 1% high and 3% (34 cases); dielectric constant κ 3% low and 37% (76 cases); Tauc gap 13% low and 23% (31 cases, and 1 with no value). Over amorphous materials of all sorts, they were 1% high and 2% for 50 bond lengths, and 1% high and 13% for 53 coordination numbers. No formation energy or thermal conductivity was compared.", "properties": {"density": {"bar": "met", "least_change_taken_as_resolved": "12%"}, "Young's modulus": {"bar": "missed, with an error in a change of 21% (23% among films), against a bar of 11% and 64% for predicting no change", "least_change_taken_as_resolved": "26%"}, "refractive index": {"bar": "missed, with an error in a change of 4.1% among films, against a bar of 3.5% and 19% for predicting no change", "least_change_taken_as_resolved": "7%"}, "dielectric constant κ": {"bar": "missed, with an error in a change of 37% (45% among films), against a bar of 15% and 90% for predicting no change", "least_change_taken_as_resolved": "57%"}, "Tauc gap": {"bar": "missed, with an error in a change of 23%, against a bar of 9% and 39% for predicting no change", "least_change_taken_as_resolved": "26%"}, "mean bond length": {"bar": "missed, with an error in a change of 2.7% among films, against a bar of 2% and 22% for predicting no change", "least_change_taken_as_resolved": "4%"}, "mean coordination number": {"bar": "missed, with an error in a change of 13% (15% among films), against a bar of 10% and 69% for predicting no change", "least_change_taken_as_resolved": "17%"}}}, "atoms_in_the_cell": {"Hf": 28, "N": 21, "O": 39, "Si": 2, "Y": 7}, "density_g_per_cm3": 8.292, "youngs_modulus_gpa": 124.586, "mean_coordination": 5.622, "mean_bond_length_angstrom": 2.126, "formation_energy_ev_per_atom": -2.939, "bulk_modulus_gpa": 116.076, "shear_modulus_gpa": 47.152, "failures": [], "structure_from_the_learned_potential": {"cubic_cell_side_angstrom": 10.989, "positions_angstrom": {"Hf": [[3.883, 4.366, 6.543], [1.543, 1.886, 1.011], [6.267, 7.528, 4.473], [0.791, 3.809, 6.438], [9.809, 4.203, 0.536], [7.485, 9.986, 7.03], [10.063, 2.124, 3.997], [1.597, 5.413, 0.555], [4.796, 1.272, 7.522], [6.827, 7.68, 1.005], [7.135, 0.301, 10.474], [10.474, 10.734, 6.351], [9.727, 5.056, 8.547], [1.945, 10.359, 8.754], [4.542, 4.952, 1.786], [5.272, 9.084, 9.449], [4.982, 1.543, 2.654], [1.116, 4.426, 3.385], [2.345, 1.062, 5.528], [3.794, 8.81, 6.729], [9.502, 8.522, 9.958], [9.728, 6.986, 2.619], [4.496, 5.875, 9.392], [6.862, 3.391, 0.023], [7.936, 10.254, 3.428], [4.109, 0.931, 10.52], [7.215, 4.411, 3.405], [2.159, 3.135, 9.127]], "N": [[2.687, 5.567, 2.453], [8.777, 7.467, 0.558], [5.277, 4.659, 10.88], [10.896, 5.311, 1.942], [3.268, 10.908, 7.066], [0.882, 2.454, 2.976], [8.048, 3.994, 1.617], [2.633, 2.717, 6.806], [5.913, 1.541, 0.601], [0.142, 5.373, 10.138], [4.333, 7.845, 5.043], [2.912, 5.002, 8.257], [1.913, 1.159, 9.903], [8.234, 4.758, 7.035], [5.397, 3.522, 2.873], [10.451, 2.207, 0.369], [2.37, 3.603, 0.234], [0.09, 7.393, 4.107], [3.493, 9.874, 10.16], [5.621, 0.201, 9.156], [0.05, 3.301, 8.277]], "O": [[9.699, 7.155, 8.537], [6.42, 0.643, 6.514], [3.339, 0.967, 1.462], [9.546, 0.144, 4.554], [9.27, 10.779, 10.85], [7.232, 9.341, 5.088], [0.655, 8.792, 9.979], [8.309, 6.295, 3.853], [8.456, 4.449, 10.0], [1.822, 8.653, 7.357], [6.474, 0.52, 3.277], [10.616, 4.08, 4.75], [9.423, 9.052, 2.646], [5.766, 7.274, 10.289], [2.2, 8.784, 2.635], [3.746, 1.264, 4.249], [4.156, 2.424, 9.124], [8.87, 0.784, 7.202], [6.758, 8.641, 2.785], [0.174, 5.726, 7.005], [0.467, 10.91, 1.393], [5.926, 6.276, 2.453], [1.176, 10.402, 5.217], [0.093, 10.858, 8.238], [5.672, 9.153, 7.436], [0.24, 1.797, 5.724], [7.936, 9.498, 9.022], [5.554, 5.494, 7.67], [2.317, 4.9, 5.204], [9.407, 9.112, 6.529], [2.798, 6.777, 10.629], [9.106, 0.918, 2.329], [8.186, 2.935, 4.44], [7.843, 2.009, 9.638], [6.37, 9.523, 0.282], [7.291, 7.18, 6.335], [5.43, 3.028, 6.653], [3.941, 7.688, 8.436], [6.101, 5.336, 5.162]], "Si": [[6.854, 5.63, 6.654], [10.024, 0.68, 1.027]], "Y": [[0.372, 9.675, 3.35], [9.616, 6.963, 5.921], [10.014, 1.533, 9.149], [2.229, 8.773, 0.539], [7.604, 2.549, 6.524], [1.407, 6.882, 8.587], [2.431, 7.154, 4.033]]}}, "structure_relaxed_by_dft": {"cubic_cell_side_angstrom": 10.971, "positions_angstrom": {"Hf": [[3.902, 4.407, 6.511], [1.544, 1.877, 1.037], [6.264, 7.511, 4.448], [0.801, 3.782, 6.412], [9.804, 4.167, 0.563], [7.477, 9.96, 6.979], [10.014, 2.102, 3.991], [1.619, 5.435, 0.568], [4.775, 1.312, 7.494], [6.815, 7.641, 0.972], [7.128, 0.323, 10.448], [10.467, 10.676, 6.334], [9.735, 5.053, 8.545], [1.927, 10.348, 8.744], [4.53, 4.925, 1.819], [5.267, 9.087, 9.422], [4.981, 1.528, 2.653], [1.056, 4.483, 3.404], [2.344, 1.041, 5.531], [3.787, 8.805, 6.713], [9.49, 8.542, 9.923], [9.673, 6.96, 2.61], [4.478, 5.888, 9.392], [6.865, 3.413, 0.011], [7.93, 10.217, 3.386], [4.106, 0.972, 10.496], [7.19, 4.375, 3.442], [2.11, 3.188, 9.139]], "N": [[2.669, 5.555, 2.474], [8.771, 7.445, 0.524], [5.281, 4.679, 10.893], [10.871, 5.343, 1.906], [3.24, 10.905, 7.087], [0.818, 2.523, 2.932], [8.039, 3.997, 1.637], [2.667, 2.721, 6.764], [5.917, 1.569, 0.6], [0.199, 5.299, 10.106], [4.335, 7.813, 5.045], [2.908, 5.013, 8.239], [1.871, 1.175, 9.869], [8.24, 4.8, 7.024], [5.364, 3.511, 2.944], [10.427, 2.175, 0.35], [2.381, 3.597, 0.259], [0.077, 7.329, 4.089], [3.488, 9.891, 10.132], [5.596, 0.228, 9.151], [0.032, 3.276, 8.232]], "O": [[9.753, 7.154, 8.519], [6.417, 0.664, 6.525], [3.334, 0.957, 1.467], [9.561, 0.105, 4.514], [9.266, 10.728, 10.819], [7.213, 9.33, 5.043], [0.65, 8.761, 9.999], [8.271, 6.263, 3.866], [8.474, 4.424, 10.004], [1.813, 8.634, 7.327], [6.475, 0.51, 3.262], [10.557, 4.07, 4.761], [9.431, 9.026, 2.597], [5.761, 7.277, 10.251], [2.204, 8.758, 2.644], [3.743, 1.198, 4.244], [4.103, 2.443, 9.104], [8.882, 0.76, 7.142], [6.764, 8.608, 2.749], [0.187, 5.694, 6.999], [0.478, 10.885, 1.407], [5.909, 6.25, 2.48], [1.195, 10.348, 5.209], [0.043, 10.744, 8.248], [5.647, 9.184, 7.402], [0.258, 1.768, 5.695], [7.911, 9.478, 8.965], [5.55, 5.514, 7.693], [2.301, 4.929, 5.202], [9.388, 9.064, 6.462], [2.808, 6.797, 10.629], [9.072, 0.903, 2.309], [8.163, 2.901, 4.475], [7.826, 2.007, 9.541], [6.395, 9.509, 0.265], [7.267, 7.198, 6.327], [5.452, 3.073, 6.687], [3.935, 7.697, 8.418], [6.067, 5.331, 5.188]], "Si": [[6.837, 5.647, 6.668], [10.011, 0.654, 1.017]], "Y": [[0.371, 9.628, 3.361], [9.591, 6.902, 5.926], [10.019, 1.496, 9.118], [2.228, 8.828, 0.554], [7.617, 2.553, 6.602], [1.388, 6.881, 8.575], [2.434, 7.145, 4.055]]}}, "run_times": ["melt and quench on the learned potential PET-MAD-S 1.6 (with VASP's single points, to correct its pressure), 6 runs (97 to 102 atoms): 7,906 to 17,870 s each on 4 vCPUs (AMD EPYC).", "r²SCAN+rVV10 relaxation in VASP, 6 runs (97 to 102 atoms): 402 to 1,703 s each on 16 vCPUs (AMD EPYC, Intel Xeon).", "r²SCAN response to a field in VASP, 4 runs (97 to 102 atoms): 1,868 to 3,359 s each on 16 vCPUs (AMD EPYC, Intel Xeon).", "r²SCAN+rVV10 force constants in VASP, 4 runs (97 to 102 atoms): 589 to 887 s each on 16 vCPUs (AMD EPYC, Intel Xeon).", "r²SCAN+rVV10 elastic constants in VASP, 6 runs (97 to 102 atoms): 1,037 to 1,688 s each on 16 vCPUs (AMD EPYC).", "HSE06 levels in VASP, 4 runs (97 to 102 atoms): 201 to 364 s each on 16 vCPUs (AMD EPYC, Intel Xeon).", "r²SCAN optical spectrum in VASP, 4 runs (97 to 102 atoms): 549 to 842 s each on 16 vCPUs (AMD EPYC, Intel Xeon)."]}